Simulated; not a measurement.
{"formula": "MgZn4(Se2O4)(Se2O5)2(SeO3)2", "space_group": "P1", "property": "effective masses", "method": {"name": "r²SCAN without spin–orbit coupling or phonons, as the bare bands' conductivity masses, averaged over each edge's carriers at 300 K", "program": "The DFT code and BoltzTraP2 26.3.1", "known_error": "We have no test on bands as narrow as its holes', whose masses depend strongly on the functional, and whose real carriers often hop as small polarons, while in our tests the electrons' masses of 12 semiconductors were 8% off HSE06's."}, "notes": ["A carrier's mass is the harmonic mean over directions.", "The distance to the next band is the least at one k-point, among the states within 0.1 eV of the edge.", "Values are capped at 50 mₑ. A heavier mass is only rough, and the interpolation's noise can make it far too light.", "Coordinates of k are in the reciprocal axes of the conventional cell.", "The remaining notes are on the crystal's structure and ground state.", "The gap of an oxide of Zn, Cd, In or tetravalent Sn in r²SCAN is often half the real one."], "caution": "Some of these results are doubtful; see the notes after them.", "values": {"electron_mass_mₑ": 2.8, "electron_masses_by_direction_mₑ": {"at 19° from the normal to the bc plane": 1.2, "at 16° from [1−1−1]": 4.4, "at 16° from b": 23}, "electron_density_of_states_mass_mₑ": 4.6, "effective_density_of_conduction_states_at_300_K_per_cm3": 2.5e+20, "conduction_bottom_at": "Γ", "distance_to_the_next_conduction_band_eV": 0.07, "hole_mass_mₑ": 7.9, "hole_masses_by_direction_mₑ": {"along a": 2.7, "normal to the ac plane": "over 50", "at 2° from the normal to the ab plane": "over 50"}, "hole_density_of_states_mass_mₑ": 10, "effective_density_of_valence_states_at_300_K_per_cm3": 8.2e+20, "valence_top_at": "near k = (0, 0.19, 0.47)", "distance_to_the_next_valence_band_eV": 1.07}, "structure": {"cell": {"a": 6.217, "b": 6.722, "c": 10.71, "alpha": 90.59, "beta": 93.72, "gamma": 91.48}, "sites": [["Mg", "1a", 0.004, 0.0026, 0.0017], ["Zn", "1a", 0.2932, 0.6881, 0.4338], ["Zn", "1a", 0.3807, 0.234, 0.9439], ["Zn", "1a", 0.8057, 0.6764, 0.3019], ["Zn", "1a", 0.8302, 0.2355, 0.8029], ["Se", "1a", 0.0418, 0.0819, 0.2634], ["Se", "1a", 0.0534, 0.5406, 0.0561], ["Se", "1a", 0.0623, 0.818, 0.7239], ["Se", "1a", 0.5078, 0.5831, 0.7247], ["Se", "1a", 0.5235, 0.312, 0.2439], ["Se", "1a", 0.5512, 0.8511, 0.0378], ["Se", "1a", 0.5434, 0.0703, 0.5515], ["Se", "1a", 0.9908, 0.3252, 0.5324], ["O", "1a", 0.0395, 0.3237, 0.9568], ["O", "1a", 0.0949, 0.8301, 0.3019], ["O", "1a", 0.0914, 0.0295, 0.8154], ["O", "1a", 0.1729, 0.8849, 0.5945], ["O", "1a", 0.2883, 0.2112, 0.3217], ["O", "1a", 0.2946, 0.6877, 0.8076], ["O", "1a", 0.3185, 0.9837, 0.0443], ["O", "1a", 0.3806, 0.4994, 0.5932], ["O", "1a", 0.4268, 0.3819, 0.1033], ["O", "1a", 0.5172, 0.5352, 0.3218], ["O", "1a", 0.5342, 0.3705, 0.8146], ["O", "1a", 0.5628, 0.8621, 0.4655], ["O", "1a", 0.6691, 0.8868, 0.1834], ["O", "1a", 0.6819, 0.0457, 0.9627], ["O", "1a", 0.6993, 0.0186, 0.6813], ["O", "1a", 0.7294, 0.2303, 0.4708], ["O", "1a", 0.889, 0.4687, 0.1676], ["O", "1a", 0.9095, 0.7088, 0.971], ["O", "1a", 0.9152, 0.4193, 0.6689], ["O", "1a", 0.9976, 0.5299, 0.442]], "relaxed_in": "r²SCAN", "starting_structure": "a calculated one from the Materials Project"}, "ground_state": {"method": "r²SCAN", "program": "dft", "energy_above_hull_meV_per_atom": 96, "magnetic_order": "none"}, "notes_on_the_results": {"notes": ["Holes, whose edge lies at a point near k = (0, 0.19, 0.47): 2.70 mₑ along a, 200 normal to the ac plane and 430 at 2° from the normal to the ab plane, with a harmonic mean of 7.95. Their density-of-states mass, with all bands and valleys, is 10.2 mₑ. At the edge's own wavevector, the next band lies 1.17 eV lower. Among the states within 0.1 eV of the edge, that vertical distance falls to about 1.07 eV.", "HSE06 puts the valence top at zone-boundary point k = (0, 0.5, 0), so the holes' masses may differ from these.", "The remaining notes are on the crystal's structure and ground state.", "Learned potentials relaxed some other structures of this formula and put them higher, and DFT didn't calculate them, so one may still be lower."]}, "run_times": {"this_property": ["r²SCAN single point with band energies, 6 runs (33 atoms, 24 k-points): from 10 s (bands at 1 k-point) to 2.3 min (bands at 320 k-points) on 16 vCPUs, summing to 10 min.", "BoltzTraP2, band interpolation and Boltzmann transport (33 atoms, 4 bands, 585 irreducible k-points): 5 s on 4 vCPUs (AMD EPYC).", "Together these used 2.7 vCPU-hours."]}}